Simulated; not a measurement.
{"formula": "NbOF3", "space_group": "Immm", "property": "refractive index and optical absorption", "method": {"name": "r²SCAN+rVV10 by independent particles, moved to HSE06's gap, without excitons, local fields, phonons or spin–orbit coupling", "program": "dft", "known_error": "In our tests on 54 crystals with direct gaps over 1.2 eV, it missed the refractive index measured below the gap by 3% on average, while Abbe numbers were about a quarter too high, and absorption near the edge was often only half the measured."}, "notes": ["Local fields would lower the index and the absorption most for light polarised perpendicular to its layers. In our tests on four layered semiconductors, that index less the one within the layers was 0.2 to 0.6 too high, so a large birefringence may be half the real one, and a small one many times too small or of the wrong sign.", "The onsets share the error of HSE06's gap. In our tests on 25 oxides of early transition metals to which it gave 2 to 4 eV, HSE06 missed the measured gap, mostly an edge of absorption, by 0.4 eV on average, and was usually too wide.", "The remaining notes are on the crystal's structure and ground state.", "The gap of a halide in r²SCAN+rVV10 is typically 25 to 35% too narrow, by our tests."], "values": {"refractive_index_at_long_wavelengths": 1.92, "electronic_permittivity": 3.68, "refractive_index_at_589_nm": 1.98, "refractive_index_at_589_nm_by_polarisation": {"along a": 2.36, "along b": 1.65, "along c": 1.87}, "birefringence_at_long_wavelengths": 0.608, "birefringence_at_589_nm": 0.709, "abbe_number": 19, "onset_of_direct_absorption_at_1_per_μm_eV": 3.96, "onset_above_band_gap_eV": 0.13, "onset_of_direct_absorption_at_10_per_μm_eV": 4.04, "direct_absorption_at_589_nm_per_μm": 0, "efficiency_of_an_ideal_solar_cell_0.5_μm_thick_by_direct_absorption_percent": 0.0}, "structure": {"cell": {"a": 3.825, "b": 4.063, "c": 8.119}, "sites": [["Nb", "2a", 0, 0, 0], ["O", "2b", 0, 0.5, 0.5], ["F", "2d", 0.5, 0, 0.5], ["F", "4i", 0, 0, 0.2316]], "relaxed_in": "r²SCAN+rVV10", "starting_structure": "a calculated one from the Materials Project"}, "ground_state": {"method": "r²SCAN+rVV10", "program": "dft", "energy_above_hull_meV_per_atom": 96, "magnetic_order": "none"}, "notes_on_the_results": {"notes": ["Every transition is moved up by 1.02 eV, which makes the least direct gap 3.84 eV, as in HSE06. That is also its band gap, to within 0.02 eV.", "The transition across r²SCAN+rVV10's least direct gap, at Γ, is forbidden or nearly so: its Kane energy 2|p|²/m is under 0.01 eV. The first transition at that point whose mean Kane energy is 1 eV or more lies 0.22 eV higher.", "Some polarisation reaches 1 per μm at 3.95 eV, and at 5.26 eV all of them do, a spread of 1.31 eV. By axis, it is first reached at 3.96 eV along a, 3.95 eV along b and 5.26 eV along c.", "Up to 11 eV, the mean ε₂, smoothed by 0.1 eV, has 5 peaks, of which the lowest in energy and the most prominent are 2.1 at 4.3 eV, 7.0 at 5.6 eV, 4.3 at 7.2 eV and 1.9 at 10.1 eV.", "The remaining notes are on the crystal's structure and ground state.", "The crystal lies 96 meV per atom above another structure of this formula, one from our own calculations in space group Cmcm."]}, "run_times": {"this_property": ["HSE06 single point with band energies (5 atoms, 128 k-points, bands at 1 k-point): 10 s on 16 vCPUs (Intel Xeon).", "r²SCAN+rVV10 single point with independent-particle optics (5 atoms, 256 k-points, 40 bands, k·p interpolation between the k-points): 32 s on 4 vCPUs (Intel Xeon).", "r²SCAN+rVV10 single point with independent-particle optics (5 atoms, 256 k-points, 1 k-point for the optics, 14 empty bands): 14 s on 4 vCPUs (Intel Xeon).", "Together these used 5.7 vCPU-minutes."]}}